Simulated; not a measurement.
{"formula": "Sr2CuRuO6", "space_group": "I4/m", "property": "relaxed structure and formation energy", "method": {"name": "r²SCAN", "program": "dft", "known_error": "On oxides and halides in our tests, it missed measured formation enthalpies by 0.07 eV per atom and volumes by 1% on average. Its competing phases and elements may have used any of our builds. Put on one zero, their energies agreed within 0.13 meV per atom in nine of ten, but about one magnetic run in fifty ended in another state."}, "notes": ["A learned potential took the relaxation's first steps, and DFT finished it. No distortion of lower symmetry was looked for, except any that an order of spins or orbitals brings, so the crystal may be unstable against one.", "The hull is built from a list of measured and predicted phases of these elements, in the same method. Most of those were relaxed by a learned potential and then loosely by DFT, which in a few left the potential's cell as it was.", "In our tests the cohesive energies of 22 transition metals missed by 0.4 eV per atom on average, and a compound carries its elements' errors in proportion.", "A label such as O1 counts that element's sites, in the structure's order.", "The formation energy is relative to fcc Sr (ferromagnetic in r²SCAN, unlike the real metal; the moments lower that metal by about 8 meV per Sr atom), fcc Cu, hcp Ru and O₂ molecules.", "Our list of phases has no other structure of this formula, so none was compared.", "r²SCAN binds monovalent Cu in oxides too weakly against divalent Cu and the metal, by about 0.1 eV for each Cu atom in our test against measurement. So it makes Cu₂O unstable against CuO and Cu, though the real one is stable.", "Without a U, r²SCAN can turn an insulating oxide or halide with moments into a metal.", "The calculation leaves out spin–orbit coupling, which is strong on Ru, and can change or remove the moments, and with them the order and any gap.", "r²SCAN can give a metal moments that are too large, or that the real one lacks, and can choose the wrong order."], "caution": "Some of these results are doubtful; see the notes after them.", "structure": {"cell": {"a": 5.236, "c": 8.798}, "sites": [["Sr", "4d", 0, 0.5, 0.25], ["Cu", "2a", 0, 0, 0], ["Ru", "2b", 0, 0, 0.5], ["O", "4e", 0, 0, 0.2787], ["O", "8h", 0.1843, 0.3063, 0]], "relaxed_in": "r²SCAN", "before_relaxation": {"source": "a calculated one from the Alexandria database", "space_group": "I4/m", "cell": {"a": 5.317, "c": 8.878}, "sites": [["Sr", "4d", 0, 0.5, 0.25], ["Cu", "2a", 0, 0, 0], ["Ru", "2b", 0, 0, 0.5], ["O", "4e", 0, 0, 0.2778], ["O", "8h", 0.1851, 0.3107, 0]]}}, "values": {"formation_energy_eV_per_atom": -1.889, "energy_above_hull_meV_per_atom": 38, "cohesive_energy_eV_per_atom": 4.97, "band_gap_eV": 0.0, "states_at_fermi_level_per_eV_per_atom": 0.11, "unenhanced_sommerfeld_coefficient_mJ_per_K2_per_mol_of_atoms": 0.25, "density_g_per_cm3": 6.0, "volume_Å3_per_atom": 12.06, "magnetic_order": "antiferromagnetic", "kind_of_order_is_decided_in_this_method": true, "net_moment_μB_per_formula_unit": 0.0, "dimensions_of_bonding": 3, "is_polar": false, "nearest_neighbours_Å": {"Cu–O": 1.87, "Ru–O": 1.94, "Sr–O": 2.61}, "neighbours": {"Sr": "8 O (4 at 2.61 and 4 at 2.63 Å) [4 more O at 3.18 Å]", "Cu": "6 O (4 at 1.87 and 2 at 2.45 Å)", "Ru": "6 O (4 at 1.94 and 2 at 1.95 Å) [RuO₆ octahedron]", "O1": "1 Ru at 1.95 Å, 1 Cu at 2.45 Å and 4 Sr at 2.63 Å", "O2": "1 Cu at 1.87 Å, 1 Ru at 1.94 Å (Cu–O–Ru 153°) and 2 Sr at 2.61 Å"}, "shortest_distances_of_other_pairs_Å": {"Sr–Cu": 3.42, "Sr–Ru": 3.42, "Sr–Sr": 3.7, "Cu–Ru": 3.7}, "lowest_mixture_of_other_formulas": [{"formula": "Sr5Ru4O15", "space_group": "P-3c1", "share_of_atoms": 0.4, "formation_energy_eV_per_atom": -2.084, "structure_is_by_analogy": true}, {"formula": "SrCu2O4", "space_group": "I4_1/a", "share_of_atoms": 0.35, "formation_energy_eV_per_atom": -1.467, "structure_is_by_analogy": true}, {"formula": "Sr4Ru2O9", "space_group": "P321", "share_of_atoms": 0.25, "formation_energy_eV_per_atom": -2.319, "structure_is_from": "the Materials Project"}], "energy_above_that_mixture_meV_per_atom": 38}, "notes_on_the_results": {"notes": ["The states at the Fermi level are averaged over about 0.1 eV. Its bands overlap so little that this average may be what gives it most of them, so they and the Sommerfeld coefficient are only rough.", "Through its 8 O, Sr shares edges with 6 Sr, 4 Cu and 4 Ru, and corners with 4 Sr. Through its 6 O, Cu shares edges with 8 Sr, and corners with 6 Ru. Through its 6 O, Ru shares edges with 8 Sr, and corners with 6 Cu.", "Any gap is under 0.05 eV, as the valence and conduction bands touch or nearly do."]}, "run_times": {"relaxation_and_ground_state": ["The learned potential PET-MAD, first guess at the structure, which DFT may not use (10 atoms): 14 s on 4 vCPUs (AMD EPYC).", "r²SCAN single point, 10 runs (10 atoms): from 9 s (245 k-points, light settings) to 14 s (144 k-points, spin-polarised, light settings) on 4 vCPUs (AMD EPYC), summing to 2.0 min.", "r²SCAN single point, 8 runs (spin-polarised): from 7 s (20 atoms, 128 k-points, light settings) to 27 s (20 atoms, 432 k-points) on 16 vCPUs (AMD EPYC), summing to 2.0 min.", "r²SCAN relaxation, 2 runs (spin-polarised): 13 s (10 atoms, 300 k-points, 6 steps) and 24 s (20 atoms, 150 k-points, 4 steps) on 16 vCPUs (AMD EPYC).", "r²SCAN single point with band energies, 2 runs (20 atoms, 432 k-points, spin-polarised): 25 s (bands at 29 k-points) and 46 s (bands at 303 k-points) on 16 vCPUs (AMD EPYC).", "Together these used 70 vCPU-minutes."]}}